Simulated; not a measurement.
{"formula": "K2USn2S6", "space_group": "C2/m", "property": "effective masses", "method": {"name": "r²SCAN+rVV10 without spin–orbit coupling or phonons, as the bare bands' conductivity masses, averaged over each edge's carriers at 300 K", "program": "The DFT code and BoltzTraP2 26.3.1"}, "notes": ["A carrier's mass is the harmonic mean over directions.", "The distance to the next band is the least at one k-point, among the states within 0.1 eV of the edge.", "A density-of-states mass gives the effective density of states at 300 K, and can lie under the conductivity mass where a band isn't parabolic.", "Values are capped at 50 mₑ. A heavier mass is only rough, and the interpolation's noise can make it far too light.", "In reality an actinide's 5f bands are much changed by spin–orbit coupling and by correlation, which are left out, so the figures for any edge that is made of them are only a rough guide.", "Coordinates of k are in the reciprocal axes of the conventional cell.", "The remaining notes are on the crystal's structure and ground state.", "The ground state's two gaps alone don't show whether spin–orbit coupling has inverted the bands.", "With spin–orbit coupling a gap in r²SCAN+rVV10 is usually too narrow, unless the bands are inverted, so it needn't be nearer the real one than the gap without."], "caution": "Some of these results are doubtful; see the notes after them.", "values": {"electron_mass_mₑ": "over 50", "electron_masses_by_direction_mₑ": {"along b": "over 50", "at 6° from a": "over 50", "at 6° from the normal to the ab plane": "over 50"}, "electron_density_of_states_mass_mₑ": 30, "effective_density_of_conduction_states_at_300_K_per_cm3": 4.1e+21, "conduction_bottom_at": "zone-boundary point k = (0, 0, 0.5)", "distance_to_the_next_conduction_band_eV": 0.16, "hole_mass_mₑ": 1.3, "hole_masses_by_direction_mₑ": {"along b": 0.85, "along a": 0.95, "normal to the ab plane": 42}, "hole_density_of_states_mass_mₑ": 4.6, "effective_density_of_valence_states_at_300_K_per_cm3": 2.5e+20, "valence_top_at": "zone-boundary point k = (0.5, 0.5, 0)", "distance_to_the_next_valence_band_eV": 0.38}, "structure": {"cell": {"a": 7.14, "b": 12.113, "c": 7.594, "beta": 109.16}, "sites": [["K", "4g", 0, 0.1767, 0], ["U", "2c", 0, 0, 0.5], ["Sn", "4h", 0, 0.331, 0.5], ["S", "4i", 0.2286, 0, 0.3033], ["S", "8j", 0.2217, 0.1549, 0.6976]], "relaxed_in": "r²SCAN+rVV10", "starting_structure": "a calculated one from the Alexandria database"}, "ground_state": {"method": "r²SCAN+rVV10", "program": "dft", "energy_above_hull_meV_per_atom": 70, "magnetic_order": "none"}, "notes_on_the_results": {"notes": ["The conduction band comes within 0.02 eV of its bottom at the zone-boundary point k = (0.5, 0.5, 0) too.", "Electrons, whose edge lies at the zone-boundary point k = (0, 0, 0.5): 160 mₑ along b, 290 at 6° from a and 2400 at 6° from the normal to the ab plane, with a harmonic mean of 300. Their band comes within 0.02 eV of that edge at the zone-boundary point k = (0.5, 0.5, 0), where the gap counts as direct. Their density-of-states mass, with all bands and valleys, is 30.0 mₑ. At the edge's own wavevector, the next band lies 0.38 eV higher. Among the states within 0.1 eV of the edge, that vertical distance falls to about 0.16 eV.", "HSE06 puts the conduction bottom at zone-boundary point k = (0.5, 0.5, 0), so the electrons' masses may differ from these.", "HSE06 puts the valence top at zone-boundary point k = (0, 0, 0.5), so the holes' masses may differ from these.", "The gap of these bands, 0.63 eV, is well under HSE06's with spin–orbit coupling, 1.15, so their edges may be other states than the real ones, or have other shapes.", "The remaining notes are on the crystal's structure and ground state.", "At its size, the gap in r²SCAN+rVV10 is typically 20 to 40% too narrow, by our tests, and can be under half the real one."], "on_the_method": {"known_error": "We have no test on bands as narrow as its electrons', whose masses depend strongly on the functional, and whose real carriers often hop as small polarons."}}, "run_times": {"this_property": ["r²SCAN+rVV10 single point with band energies, 6 runs (11 atoms, 84 k-points): from 6 s (bands at 55 k-points) to 20 s (bands at 320 k-points) on 16 vCPUs, summing to 79 s.", "BoltzTraP2, band interpolation and Boltzmann transport (11 atoms, 6 bands, 611 irreducible k-points): 26 s on 4 vCPUs (AMD EPYC).", "Together these used 23 vCPU-minutes."]}}